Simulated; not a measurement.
{"formula": "AuIn5Se8", "space_group": "P-42m", "property": "phonon spectrum", "method": {"name": "harmonic phonons by finite displacements in r²SCAN+rVV10", "program": "Our DFT code for the forces and phonopy 4.13 for the interpolation, with our own scripts for the force constants and sums", "known_error": "In our tests of r²SCAN, 11 of 136 crystals with a measured structure had an imaginary mode, and in 7 crystals whose lowest mode was at 20i to 73i cm⁻¹, VASP's lay within 9 cm⁻¹ of it."}, "notes": ["The force constants are from frozen waves at 6 distinct wavevectors, on a superlattice that is at least 11 Å across.", "The LO–TO splitting is from Born charges and ε∞ found by perturbation theory in our DFT code with r²SCAN.", "The optical frequencies at Γ are without the shift of the longitudinal modes.", "The zone's boundary is listed only where a wave doubles the cell.", "The dispersion's lines are in the reciprocal axes of the conventional cell, and run from Γ up to the wave that doubles the primitive cell. A point with * is interpolated, which is least sure for the lowest branches, and can make a real mode imaginary. At ζ = 0 the longitudinal modes have their shift for that direction.", "A negative frequency is an imaginary one.", "The values leave out spin–orbit coupling."], "caution": "Some of these results are doubtful; see the notes after them.", "values": {"has_imaginary_modes": true, "most_imaginary_frequency_cm-1": -25, "most_imaginary_at": "X", "highest_frequency_cm-1": 237, "optical_frequencies_at_gamma_cm-1": [-22, 17, 17, 41, 41, 51, 57, 57, 62, 65, 78, 78, 80, 80, 87, 122, 122, 134, 135, 150, 159, 170, 170, 171, 179, 179, 183, 183, 196, 204, 204, 210, 210, 210, 219, 220, 220, 226, 233], "highest_longitudinal_frequency_at_gamma_cm-1": 234, "frequencies_at_zone_boundary_cm-1": {"X": [-25, 23, 25, 36, 44, 47, 52, 54, 59, 61, 63, 70, 72, 73, 79, 79, 79, 91, 128, 131, 132, 134, 151, 155, 157, 159, 174, 175, 175, 186, 194, 197, 200, 205, 206, 208, 212, 214, 225, 225, 235, 235], "R": [-25, 24, 25, 35, 43, 48, 54, 54, 63, 65, 68, 68, 69, 73, 74, 77, 82, 90, 128, 129, 131, 135, 151, 153, 157, 159, 174, 175, 177, 186, 195, 197, 200, 202, 208, 209, 212, 213, 226, 226, 233, 235], "A": [-18, 12, 12, 35, 35, 38, 38, 39, 42, 56, 56, 58, 61, 61, 76, 81, 82, 111, 117, 117, 145, 148, 162, 162, 165, 169, 170, 174, 174, 174, 193, 194, 205, 205, 205, 212, 212, 217, 217, 218, 233, 233], "M": [-18, 12, 12, 32, 32, 32, 37, 38, 43, 53, 58, 58, 61, 61, 72, 83, 91, 107, 117, 117, 145, 150, 159, 159, 164, 169, 170, 175, 178, 178, 192, 194, 203, 203, 205, 212, 212, 217, 217, 218, 234, 234], "Z": [-15, 13, 13, 24, 24, 35, 35, 37, 47, 56, 57, 57, 58, 78, 78, 81, 81, 92, 122, 122, 134, 134, 152, 161, 170, 170, 171, 179, 179, 179, 182, 202, 205, 205, 210, 210, 220, 220, 221, 225, 232, 232]}, "dispersion_cm-1": {"(ζ, 0, 0)": {"ζ = 0": [-22, 0, 0, 0, 17, 17, 41, 41, 51, 57, 57, 62, 65, 78, 79, 80, 80, 87, 122, 126, 134, 135, 150, 159, 170, 171, 175, 179, 182, 183, 183, 196, 204, 206, 210, 210, 214, 219, 220, 226, 233, 234], "ζ = 1/4*": [-23, 16, 22, 29, 34, 40, 50, 52, 53, 56, 59, 61, 69, 71, 79, 80, 82, 90, 122, 129, 133, 134, 151, 156, 164, 166, 173, 177, 177, 187, 190, 192, 204, 207, 208, 210, 212, 222, 223, 223, 230, 236], "ζ = 1/2": [-25, 23, 25, 36, 44, 47, 52, 54, 59, 61, 63, 70, 72, 73, 79, 79, 79, 91, 128, 131, 132, 134, 151, 155, 157, 159, 174, 175, 175, 186, 194, 197, 200, 205, 206, 208, 212, 214, 225, 225, 235, 235]}, "(ζ, ζ, 0)": {"ζ = 0": [-22, 0, 0, 0, 17, 17, 41, 41, 51, 57, 57, 62, 65, 78, 79, 80, 80, 87, 122, 126, 134, 135, 150, 159, 170, 171, 175, 179, 182, 183, 183, 196, 204, 206, 210, 210, 214, 219, 220, 226, 233, 234], "ζ = 5/24*": [-22, 16, 21, 27, 38, 41, 45, 52, 54, 59, 61, 62, 68, 69, 74, 75, 87, 95, 120, 129, 131, 138, 153, 156, 161, 170, 170, 172, 183, 187, 189, 194, 205, 206, 207, 211, 213, 219, 221, 223, 230, 237], "ζ = 1/4*": [-22, 16, 22, 30, 40, 43, 44, 49, 55, 61, 61, 64, 65, 70, 72, 74, 87, 98, 119, 127, 134, 140, 154, 156, 160, 169, 169, 172, 183, 186, 190, 194, 205, 206, 207, 211, 213, 218, 219, 223, 230, 237], "ζ = 1/2": [-18, 12, 12, 32, 32, 32, 37, 38, 43, 53, 58, 58, 61, 61, 72, 83, 91, 107, 117, 117, 145, 150, 159, 159, 164, 169, 170, 175, 178, 178, 192, 194, 203, 203, 205, 212, 212, 217, 217, 218, 234, 234]}, "(0, 0, ζ)": {"ζ = 0": [-17, 0, 0, 0, 17, 17, 41, 41, 51, 57, 57, 62, 65, 78, 78, 80, 80, 90, 122, 122, 134, 135, 150, 159, 170, 170, 171, 179, 179, 183, 183, 201, 204, 204, 210, 210, 219, 220, 220, 226, 230, 233], "ζ = 1/4*": [-16, 10, 10, 19, 19, 21, 38, 38, 53, 57, 57, 58, 60, 78, 78, 80, 80, 91, 122, 122, 134, 134, 151, 160, 170, 170, 171, 179, 179, 181, 183, 202, 204, 204, 210, 210, 220, 220, 220, 226, 231, 233], "ζ = 1/2": [-15, 13, 13, 24, 24, 35, 35, 37, 47, 56, 57, 57, 58, 78, 78, 81, 81, 92, 122, 122, 134, 134, 152, 161, 170, 170, 171, 179, 179, 179, 182, 202, 205, 205, 210, 210, 220, 220, 221, 225, 232, 232]}}, "density_of_states": {"bin_width_cm-1": 20, "percent_of_modes": [3, 7, 12, 13, 5, 2, 7, 7, 10, 8, 15, 9], "percent_imaginary": 2.4}, "mean_frequency_cm-1": null, "zero_point_energy_meV_per_atom": null, "vibrational_entropy_J_per_K_mol_atoms": null, "isochoric_heat_capacity_J_per_K_mol_atoms": null}, "structure": {"cell": {"a": 5.794, "c": 11.662}, "sites": [["Au", "1a", 0, 0, 0], ["In", "1b", 0.5, 0.5, 0.5], ["In", "4m", 0, 0.5, 0.2433], ["Se", "4n", 0.2245, 0.2245, 0.3875], ["Se", "4n", 0.2757, 0.2757, 0.8876]], "relaxed_in": "r²SCAN+rVV10", "starting_structure": "a calculated one, made by putting other elements into a structure from the Materials Project or the Crystallography Open Database and relaxing it with the learned potential PET-OMat"}, "ground_state": {"method": "r²SCAN+rVV10", "program": "our DFT code", "energy_above_hull_meV_per_atom": 26, "magnetic_order": "none"}, "notes_on_the_results": {"notes": ["There are imaginary modes at 6 of the 6 wavevectors that were calculated. The lowest calculated mode is 25i cm⁻¹ at X. It has 90% of its kinetic energy on Au, and moves the atoms mostly along c. Au moves furthest. So the crystal would distort at 0 K, unless zero-point motion prevents it. Heat can make such a structure stable, which harmonic phonons can't show.", "The sums over the modes don't count as values, since they need every mode to be real. With every imaginary mode, which is 2.4% of all, taken as a real one of the same size, the sums over the zone give a mean frequency of 128 cm⁻¹, a zero-point energy of 23.9 meV per atom, and at 298 K an entropy of 42.9 and a heat capacity of 23.9 J/(K·mol of atoms).", "The remaining notes are on the crystal's structure and ground state.", "In r²SCAN+rVV10, a gap as narrow as this crystal's is often half the real one, or less."]}, "run_times": {"this_property": ["Our DFT code, r²SCAN+rVV10 single point (14 atoms, 128 k-points): 44 s on 4 vCPUs (AMD EPYC).", "Our DFT code, r²SCAN+rVV10 single point, 57 runs: from 21 s (14 atoms, 128 k-points) to 72 s (28 atoms, 64 k-points) on 16 vCPUs (AMD EPYC), summing to 45 min.", "Our DFT code, r²SCAN DFPT permittivity and Born charges with their ground state (14 atoms, 100 k-points, further k-points of its own for the field's response): 87 s on 16 vCPUs (AMD EPYC).", "phonopy, phonon spectrum and thermal properties from given force constants (14 atoms): 2 s on 4 vCPUs (AMD EPYC).", "phonopy, phonon density of states from given force constants (14 atoms): 2 s on 4 vCPUs (AMD EPYC).", "phonopy, phonon dispersion from given force constants (14 atoms): 1 s on 4 vCPUs (AMD EPYC).", "Together these used 13 vCPU-hours."]}}